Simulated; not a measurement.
{"formula": "Rb2Al2O(BO3)2", "space_group": "P2_1/c", "property": "band gap", "method": {"name": "HSE06, without phonons or spin–orbit coupling, but for the values that name the coupling", "program": "dft"}, "notes": ["Coordinates of k are in the reciprocal axes of the conventional cell."], "values": {"band_gap_eV": 6.04, "gap_type": "indirect", "valence_top_at": "zone-boundary point k = (0.5, 0, 0)", "conduction_bottom_at": "Γ", "least_direct_gap_eV": 6.08, "least_direct_gap_at": "Γ", "band_gap_with_spin_orbit_eV": 6.04}, "structure": {"cell": {"a": 8.862, "b": 7.586, "c": 11.869, "beta": 103.67}, "sites": [["Rb", "4e", 0.0329, 0.1407, 0.1255], ["Rb", "4e", 0.454, 0.6322, 0.8529], ["Al", "4e", 0.1858, 0.5819, 0.1347], ["Al", "4e", 0.3427, 0.1242, 0.8787], ["B", "4e", 0.1564, 0.0869, 0.4104], ["B", "4e", 0.3163, 0.615, 0.5625], ["O", "4e", 0.0066, 0.0366, 0.3615], ["O", "4e", 0.1999, 0.6912, 0.6051], ["O", "4e", 0.2323, 0.038, 0.5201], ["O", "4e", 0.2359, 0.1804, 0.3436], ["O", "4e", 0.2799, 0.0339, 0.9966], ["O", "4e", 0.3105, 0.521, 0.2636], ["O", "4e", 0.4613, 0.689, 0.5862]], "relaxed_in": "r²SCAN", "starting_structure": "a measured one from the Crystallography Open Database"}, "ground_state": {"method": "r²SCAN", "program": "dft", "energy_above_hull_meV_per_atom": 0, "band_gap_eV": 4.92, "magnetic_order": "none"}, "notes_on_the_results": {"notes": ["Spin–orbit coupling doesn't change the gap in r²SCAN on this structure, and so is taken not to change HSE06's."], "on_the_method": {"known_error": "In our tests on 19 crystals other than halides to which it gave over 6 eV, HSE06 missed the measured gap, mostly an edge of absorption, by 0.65 eV on average, and was usually too narrow."}}, "run_times": {"this_property": ["HSE06 single point with band energies (52 atoms, 8 k-points, bands at 4 k-points): 29 s on 32 vCPUs (AMD EPYC).", "r²SCAN+SOC single point with band energies (52 atoms, 12 k-points, with a search for the band edges over many further k-points): 38 s on 16 vCPUs (AMD EPYC).", "Together these used 26 vCPU-minutes.", "Of these, the runs added for a study of the band edges with spin–orbit coupling (methods run: r²SCAN+SOC) used 10 vCPU-minutes.", "A calculation may also rest on runs that weren't added for it."]}}